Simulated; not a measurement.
{"formula": "Ba2MgAl7", "space_group": "P-4m2", "property": "orbital make-up of the electronic states", "method": {"name": "r²SCAN, with Löwdin's projections of the states", "program": "our DFT code", "known_error": "In our tests on 61 crystals, our DFT code and VASP agreed within 0.05 eV on a centre and 1 point on a share nine times in ten, but another choice of orbitals often changes a share by 10 to 60% of itself, and typically moves a centre by 0.1 eV, or by 0.3 for an early metal's d and 0.7 for a metal's p."}, "notes": ["Our DFT code projects the states on free atoms' orbitals, made orthogonal by Löwdin's method, and our own script averages over energy, so counts and shares are approximate.", "A shell's centre is the mean energy of the middle 80% of its filled states, over all its element's atoms, and its marks are the means around their 10% and 90% points. Its count includes its share of the bonds, so a formally empty shell has one too.", "Energies are from the Fermi level, and states are counted down to −17 eV. A shell may have gaps between its marks, so its centre is a mean and needn't be a level. Weight in a distant band can pull a mark far out, and the centre too.", "Densities of states are of both spins, and are converged to about 5%, except beside narrow peaks and in dips. Those at the Fermi level are averaged over about 0.1 eV, so beside a steep edge they take in its tail.", "The rest of the states lies in shells that aren't named, such as most elements' outer s, or in no orbital, as between the atoms. Most metals' empty p shells aren't projected on, so their neighbours' counts and shares take in part of that weight.", "The empty d shell of Ba is projected on for the shares, and not for the counts.", "The d shell of Ba is wide enough to take in part of the neighbours' states, so its weight at the Fermi level can be too high.", "These states are calculated without spin–orbit coupling, which would split Ba 5p."], "structure": {"cell": {"a": 4.587, "c": 11.58}, "sites": [["Ba", "2g", 0, 0.5, 0.2571], ["Mg", "1a", 0, 0, 0], ["Al", "1b", 0.5, 0.5, 0], ["Al", "1c", 0.5, 0.5, 0.5], ["Al", "1d", 0, 0, 0.5], ["Al", "2g", 0, 0.5, 0.6291], ["Al", "2g", 0, 0.5, 0.8626]], "relaxed_in": "r²SCAN", "starting_structure": "a calculated one from the Alexandria database"}, "values": {"filled_shells": {"Ba 5p": {"electrons_per_atom": 5.9, "centre_eV": -13.53, "lower_mark_eV": -13.7, "upper_mark_eV": -12.5}, "Al 3p": {"electrons_per_atom": 2.5, "centre_eV": -2.58, "lower_mark_eV": -6.7, "upper_mark_eV": -0.7}}, "states_at_the_fermi_level_per_eV_per_atom": 0.23, "mean_states_per_eV_per_atom_in_ranges_from_the_fermi_level": {"−1.5 to 0 eV": 0.47, "−0.3 to 0 eV": 0.22, "0 to 0.3 eV": 0.25, "0 to 1.5 eV": 0.38}, "shares_at_the_fermi_level_percent": {"Al 3p": 61, "Ba 5d": 23, "the rest": 16}, "states_at_the_fermi_level_per_eV_per_atom_of_its_element": {"Ba 5d": 0.27, "Al 3p": 0.2}}, "ground_state": {"method": "r²SCAN", "program": "our DFT code", "energy_above_hull_meV_per_atom": 0, "magnetic_order": "none"}, "notes_on_the_results": {"notes": ["Within 1.5 eV of the Fermi level the density of states, per eV and atom and averaged over about 0.1 eV, is highest (0.67) at the lower end of that range. Within 1.5 eV of the Fermi level it is lowest (0.18) at +0.35 eV."]}, "run_times": {"this_property": ["Our DFT code, r²SCAN single point with density of states, 2 runs (10 atoms, 192 k-points, 1,176-point k-mesh for the density of states): 21 to 22 s each on 16 vCPUs (AMD EPYC).", "Of these, the runs added for the analysis of the shells (methods run: r²SCAN) used 5.6 vCPU-minutes.", "Of these, the runs added for the analysis of the Fermi level (methods run: r²SCAN) used 5.9 vCPU-minutes.", "A calculation may also rest on runs that weren't added for it."]}}